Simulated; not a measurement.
{"what": "The passage of one B atom through monolayer h-BN with a four-atom hole (one B and its three neighbours).", "series": ["Non-metal atoms through monolayer h-BN with a four-atom hole (one B and its three neighbours) (the atom changes)", "B atoms through openings in monolayer h-BN (the opening changes)"], "method": "Plane-wave PAW DFT in VASP 6.6.1, with Gaussian smearing of 0.01 eV, and a correction of the energy for the cell's dipole. Structures, and every value that names no other method, are from r²SCAN+rVV10 on Γ alone, at its own lattice constant. Structures, paths and vibrations are on quicker settings (450 eV, coarser grids and softer datasets), and the values under energies are single points at 500 eV. At each minimum and top the next lower total moment was tried too. So was the next higher, if the free guest and the empty sheet have that much, if moments were opposed, or if the gap for turning a spin was under 1.2 eV. Where a low-lying state had two or more unpaired electrons on separate atoms, one start with those opposed was tried as well. The values of HSE06+D3(BJ), rev-vdW-DF2, RPBE+D3(0) are single points at those structures, from r²SCAN+rVV10's lowest spin state and any of another total within 0.4 eV, and not their own minima or saddles. D3 is added by the library dftd3, with no three-body term. The periodic cell is neutral, with one guest, and the sheet free-standing, with no substrate or field. Spin is collinear, with no spin–orbit coupling. Energies are static, with no zero-point or thermal terms, except where they say so.", "search": "The learned potential PET-MAD-S 1.6 proposed the structures: it dropped the atom on up to ten spots of each face (or of one, where they're alike) and put it at 16 random places in the sheet, all within 3.1 Å of the defect's middle, and relaxed 4 ways through, of which 1 had its minima relaxed in DFT. The minima and tops given here were then relaxed in r²SCAN+rVV10, with every atom free and the cell fixed, by our own optimiser. A hop's images were roughly relaxed across it, each with a spring to its proposed place, and its saddle was then converged with no spring. A saddle's order was tested only in the guest's own vibrations. The atom was also dropped into the widest channel in r²SCAN+rVV10 itself, and straight over the potential's best landing if that lay within the sheet and no other drop had reached it. The potential disfavours an unbonded atom, so DFT also tried it in the widest straight channel, which promised no lower way. The path is the lowest over all those hops, which may be joined through copies by symmetry. Hops that looked far lower than the highest weren't climbed. No path was tried on which the atom stays behind in place of one of the sheet's, or carries one away, so a lower route may exist.", "lab_check": "This kind missed its only measured barrier: r²SCAN+rVV10 gives 4.2 eV for H through flat graphene, four times the 1.0 eV that one lab infers for it (Sun et al., arXiv:1912.09220), perhaps of another process. H's binding to graphene is within 3% of a value inferred from its lifetime on graphite, and Si's bond in graphene's vacancy within 4% of its imaged length. Six of seven observed sites or moments are right. The exception is H on h-BN, which is seen on B in a thin film, and here rests unbonded. Nothing is checked for the chalcogenides, or for a barrier at a defect.", "known_errors": "The search can miss a lower path or minimum. Two random cases that were searched again, harder and from another seed, gave the same within 1 meV, which is too few to say how often. The cell's size is still untested for atoms. The other functionals are at the main one's lattice constant, so part of their spread is strain. In graphene and h-BN, RPBE gains about 0.8 eV for each Å by which the sheet's bonds lengthen in all, which can be most of a low barrier, and rev-vdW-DF2 a third of that. ", "definitions": "A minimum counts if the guest has pulled none of the sheet's atoms from its place and lies within 3.9 Å of the defect's axis, or else only where no other was found. A landing is the lowest such one that an atom dropped from that side relaxed into, which can lie within the sheet, or any lower one on the paths at over 0.5 Å from the middle on that side, if the way from there has the same top. A barrier is the path's top over that landing, so it leaves out the energy to get away again afterwards. The binding energy is the free atom's and the empty sheet's, less that of the deepest minimum that counts, which needn't lie on the path. A height is over the sheet's middle plane, as that lies about the atom. ", "empty_sheet": {"cell": "B35N33", "lattice_constant_A": 2.498, "faces_are_alike": true, "widest_straight_channel_radius_to_the_nuclei_A": 2.34, "buckling_A": 0.0, "cell_moment_muB": 0, "gap_between_the_cells_levels_at_Γ_eV": {"r²SCAN+rVV10": 4.22, "HSE06+D3(BJ)": 4.97}, "about": "It was relaxed from the lowest form that an earlier search, in our DFT code, had found from starts near the plain cut. One whose atoms have hopped to other sites could be lower.", "largest_move_as_the_opening_relaxed_A": 0.27}, "free_atom_moment_muB": {"r²SCAN+rVV10": 1.0, "HSE06+D3(BJ)": 1.0, "rev-vdW-DF2": 1.0, "RPBE+D3(0)": 1.0}, "outcome": "In r²SCAN+rVV10 the top lies 3.7 eV under the free atom, so the barrier and any rate are only those of moving between two bound sites, and not of getting free. In r²SCAN+rVV10 the opening holds the atom 3.4 eV more tightly than the perfect sheet's face does, so getting away costs more than passing. The guest is one of the sheet's own elements, so it can fill an empty site, or change places with one of the sheet's atoms. Only its own passage was searched, and such an exchange may be far easier, so no rate is given.", "energies": {"barrier_from_above_eV": {"r²SCAN+rVV10": 0.34, "HSE06+D3(BJ)": 0.25, "rev-vdW-DF2": 0.39, "RPBE+D3(0)": 0.54}, "binding_energy_eV": {"r²SCAN+rVV10": 4.04, "HSE06+D3(BJ)": 4.07, "rev-vdW-DF2": 3.72, "RPBE+D3(0)": 3.48}, "top_over_the_free_atom_eV": {"r²SCAN+rVV10": -3.69, "HSE06+D3(BJ)": -3.82, "rev-vdW-DF2": -3.33, "RPBE+D3(0)": -2.95}, "deepest_minimum_over_an_adatom_on_the_perfect_sheet_eV": {"r²SCAN+rVV10": -3.4, "HSE06+D3(BJ)": -3.47, "rev-vdW-DF2": -3.06, "RPBE+D3(0)": -2.92}, "top_over_an_adatom_on_the_perfect_sheet_eV": {"r²SCAN+rVV10": -3.06, "HSE06+D3(BJ)": -3.23, "rev-vdW-DF2": -2.67, "RPBE+D3(0)": -2.38}}, "agreement": {"barrier_from_above": "The 4 functionals span 0.29 eV (85% of r²SCAN+rVV10's value), and agree on the sign.", "binding_energy": "The 4 functionals span 0.59 eV (15% of r²SCAN+rVV10's value), and agree on the sign.", "top_over_the_free_atom": "The 4 functionals span 0.87 eV (24% of r²SCAN+rVV10's value), and agree on the sign.", "note": "At the top the sheet's bonds are 0.40 Å shorter in all than at the landing. By a fit across our cases, that alone raises RPBE+D3(0)'s value by about 0.3 eV, as the sheet isn't at its own lattice constant, so the spread here isn't that of the fully relaxed methods."}, "the_guest's_vibrations_per_cm": {"about": "Harmonic, and negative where imaginary. The sheet is held still, so the top's lowest, which is taken as the one along the path, can be real. Those under about 100, or 200 for H, are within the noise.", "at_the_landing_from_above": [338, 564, 935], "at_the_top": [-116, 585, 1137]}, "what_zero_point_energy_would_add_to_the_barrier_eV": -0.01, "landing_from_above": {"height_A": 0.89, "nearest_neighbours_A": {"B": [1.6, 1.61]}, "moment_in_the_guest's_paw_sphere_muB": 0.34, "guest_bader_charge_e": -0.28, "largest_move_of_a_sheet_atom_A": 0.61, "sheet_bonds_opened": ["B–B from 2.00 to 2.73 Å"], "cell_moment_muB": {"r²SCAN+rVV10": 1.0, "HSE06+D3(BJ)": 1.0, "rev-vdW-DF2": 1.0, "RPBE+D3(0)": 1.0}, "gap_between_the_cells_levels_at_Γ_eV": {"r²SCAN+rVV10": 2.07, "HSE06+D3(BJ)": 2.67}}, "top_of_the_path": {"height_A": 0.0, "nearest_neighbours_A": {"B": [1.55, 1.55]}, "moment_in_the_guest's_paw_sphere_muB": 0.29, "guest_bader_charge_e": -1.07, "largest_move_of_a_sheet_atom_A": 0.41, "sheet_bonds_opened": ["B–B from 2.00 to 2.80 Å"], "cell_moment_muB": {"r²SCAN+rVV10": 1.0, "HSE06+D3(BJ)": 1.0, "rev-vdW-DF2": 1.0, "RPBE+D3(0)": 1.0}, "gap_between_the_cells_levels_at_Γ_eV": {"r²SCAN+rVV10": 1.69, "HSE06+D3(BJ)": 2.24}, "energy_of_deforming_the_sheet_alone_eV": 2.24}, "held_in_the_widest_channel": {"about": "In r²SCAN+rVV10 on the quicker settings, with the atom held at the height at which that is narrowest, and all else roughly relaxed on a spring. It needn't be a minimum or a saddle.", "over_the_free_atom_eV": -0.07}, "path": {"about": "From above to below, in r²SCAN+rVV10 on the quicker settings. Energies count from the landing from above, and the images' include the smearing's entropy. Images are only roughly relaxed, on springs, and can lie a few per cent over a saddle. Of two humps in a hop that mirror each other only one was climbed.", "steps": [{"minimum_eV": 0.0, "height_A": 0.89, "nearest_neighbours_A": {"B": [1.6, 1.61]}}, {"hop": "climbed", "top_eV": 0.37, "images_height_A": [0.89, 0.48, -0.0, -0.48, -0.89], "images_eV": [0.0, 0.18, 0.37, 0.18, 0.0], "images_cell_moment_muB": [1.0, 1.0, 1.0, 1.0, 1.0]}, {"minimum_eV": 0.0, "height_A": -0.89, "nearest_neighbours_A": {"B": [1.6, 1.61]}}], "crosses_this_far_from_the_axis_A": 1.4}, "structures": {"about": "Cartesian positions in Å, from r²SCAN+rVV10, of the guest and then of 24 of the sheet's atoms about its way.", "cell": [[14.99, 0.0, 0.0], [-7.495, 12.982, 0.0], [0.0, 0.0, 14.0]], "empty": ["B -1.00 2.12 0.00", "N -1.22 3.57 0.00", "B 1.34 -1.93 0.00", "N 2.48 -2.84 0.00", "B 2.34 -0.20 0.00", "N 3.70 -0.73 0.00", "B 1.00 2.12 0.00", "N 2.26 1.31 0.00", "B 0.00 4.33 0.00", "N 1.22 3.57 0.00", "B 3.75 -2.17 0.00", "B -4.95 -0.01 0.00", "N -3.70 -0.73 0.00", "N -4.92 1.43 0.00", "B -2.48 -4.29 0.00", "N -1.22 -4.98 0.00", "B -3.75 -2.17 0.00", "N -2.48 -2.84 0.00", "B -2.34 -0.20 0.00", "B -3.61 2.08 0.00", "N -2.26 1.30 0.00", "B 0.00 -4.17 0.00", "B -1.34 -1.93 0.00", "N 0.00 -2.61 0.00"], "landing_from_above": ["B -1.34 -0.77 1.13", "B -1.08 2.21 0.01", "N -1.23 3.63 -0.13", "B 1.37 -2.04 0.02", "N 2.53 -2.89 -0.12", "B 2.33 -0.22 0.04", "N 3.69 -0.75 0.00", "B 0.97 2.13 0.04", "N 2.23 1.29 0.05", "B 0.00 4.37 -0.08", "N 1.20 3.57 0.00", "B 3.78 -2.18 -0.07", "B -4.98 0.02 0.14", "N -3.72 -0.67 0.33", "N -4.97 1.46 0.02", "B -2.47 -4.32 0.15", "N -1.22 -5.03 0.02", "B -3.69 -2.13 0.31", "N -2.44 -2.89 0.33", "B -2.49 0.14 0.48", "B -3.69 2.19 -0.05", "N -2.39 1.51 0.07", "B 0.05 -4.29 -0.05", "B -1.12 -2.22 0.48", "N 0.11 -2.82 0.08"], "top_of_the_path": ["B -1.23 -0.71 0.00", "B -1.12 2.24 -0.01", "N -1.24 3.66 -0.01", "B 1.38 -2.08 0.01", "N 2.55 -2.91 0.01", "B 2.33 -0.22 0.00", "N 3.69 -0.75 0.00", "B 0.97 2.13 -0.01", "N 2.22 1.28 0.00", "B 0.00 4.38 0.00", "N 1.19 3.57 0.00", "B 3.79 -2.19 0.01", "B -4.98 0.03 -0.01", "N -3.71 -0.66 -0.01", "N -4.98 1.48 -0.02", "B -2.46 -4.33 0.01", "N -1.21 -5.06 0.01", "B -3.67 -2.12 0.00", "N -2.43 -2.89 0.01", "B -2.50 0.18 -0.02", "B -3.73 2.23 -0.02", "N -2.44 1.59 -0.02", "B 0.07 -4.35 0.02", "B -1.09 -2.25 0.01", "N 0.15 -2.90 0.02"]}, "run_times": ["r²SCAN+rVV10 relaxations of the perfect sheet's unit in VASP, at eight lattice constants (2 atoms): 412 s on 8 vCPUs (AMD EPYC).", "r²SCAN+rVV10 relaxation in VASP, with any trials of other spin states, 6 runs (68 to 69 atoms): 303 to 7,850 s each on 16 vCPUs (AMD EPYC, Intel Xeon).", "a search for resting places and paths, by the learned potential PET-MAD-S 1.6 (69 atoms): 264 s on 8 vCPUs (AMD EPYC).", "r²SCAN+rVV10 relaxation of one image across its path, in VASP, 4 runs (69 atoms): 662 to 1,145 s each on 16 vCPUs (AMD EPYC, Intel Xeon).", "r²SCAN+rVV10 search for a saddle in VASP, with the guest's vibrations and any trials of other spin states there (69 atoms): 2,059 s on 16 vCPUs (AMD EPYC).", "single points in VASP, with any trials of other spin states, by r²SCAN+rVV10, rev-vdW-DF2, RPBE+D3(0), 3 runs (68 to 69 atoms): 422 to 1,247 s each on 16 vCPUs (AMD EPYC).", "single points in VASP, with any trials of other spin states, by r²SCAN+rVV10, HSE06+D3(BJ), 3 runs (68 to 69 atoms): 208 to 788 s each on 32 vCPUs (AMD EPYC).", "single points in VASP, with any trials of other spin states, by r²SCAN+rVV10 (68 atoms): 180 s on 16 vCPUs (AMD EPYC).", "the guest's vibrations by finite differences, in r²SCAN+rVV10, in VASP (69 atoms): 977 s on 16 vCPUs (AMD EPYC).", "single points in VASP, with any trials of other spin states, by r²SCAN+rVV10, rev-vdW-DF2, RPBE+D3(0) (1 atoms): 561 s on 8 vCPUs (AMD EPYC).", "single points in VASP, with any trials of other spin states, by r²SCAN+rVV10, HSE06+D3(BJ) (1 atoms): 207 s on 8 vCPUs (AMD EPYC).", "single points in VASP, with any trials of other spin states, by r²SCAN+rVV10 (1 atoms): 112 s on 8 vCPUs (AMD EPYC)."]}